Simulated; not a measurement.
{"formula": "PrGeBO5", "space_group": "P3_1", "property": "effective masses", "method": {"name": "r²SCAN without spin–orbit coupling or phonons, as the bare bands' conductivity masses, averaged over each edge's carriers at 300 K", "program": "Our DFT code and BoltzTraP2 26.3.1"}, "notes": ["A carrier's mass is the harmonic mean over directions.", "The distance to the next band is the least at one k-point, among the states within 0.1 eV of the edge.", "Real 4f levels, which are left out, can lie within the gap, and then take the place of a band edge.", "Values are capped at 50 mₑ. A heavier mass is only rough, and the interpolation's noise can make it far too light.", "Coordinates of k are in the reciprocal axes of the conventional cell.", "The remaining notes are on the crystal's structure and ground state.", "Pr is calculated as trivalent, with its 4f electrons held in the core, so their moment and levels are left out. Its PAW file is pslibrary's, regenerated with an added f projector that was set by agreement with VASP.", "Pr's filled 4f level can really lie above the anions' bands, and narrow the gap greatly.", "The gap in r²SCAN is usually too narrow, unless a real 4f level lies inside it."], "caution": "Some of these results are doubtful; see the notes after them.", "values": {"electron_mass_mₑ": 0.54, "electron_masses_by_direction_mₑ": {"in the ab plane": 0.52, "along c": 0.58}, "electron_density_of_states_mass_mₑ": 0.52, "effective_density_of_conduction_states_at_300_K_per_cm3": 9.5e+18, "conduction_bottom_at": "Γ", "distance_to_the_next_conduction_band_eV": 1.04, "hole_mass_mₑ": 3.0, "hole_masses_by_direction_mₑ": {"in the ab plane": "over 50", "along c": 1.0}, "hole_density_of_states_mass_mₑ": 9.9, "effective_density_of_valence_states_at_300_K_per_cm3": 7.8e+20, "valence_top_at": "near k = (0.33, 0.33, 0.01)", "distance_to_the_next_valence_band_eV": 0.45}, "structure": {"cell": {"a": 6.983, "c": 6.802}, "sites": [["Pr", "3a", 0.0021, 0.4156, 0], ["Ge", "3a", 0.4226, 0.0066, 0.1673], ["B", "3a", 0.0163, 0.8996, 0.9697], ["O", "3a", 0.02, 0.0646, 0.1019], ["O", "3a", 0.138, 0.6126, 0.6762], ["O", "3a", 0.1564, 0.3508, 0.3439], ["O", "3a", 0.3259, 0.1411, 0.3278], ["O", "3a", 0.5474, 0.3892, 0.6535]], "relaxed_in": "r²SCAN", "starting_structure": "a calculated one from the Materials Project"}, "ground_state": {"method": "r²SCAN", "program": "our DFT code", "energy_above_hull_meV_per_atom": 0, "magnetic_order_without_4f_moments": "none"}, "notes_on_the_results": {"notes": ["Holes, whose edge lies at a point near k = (0.33, 0.33, 0.01): 130 mₑ in the ab plane and 1.03 along c, with a harmonic mean of 3.04. Their density-of-states mass, with all bands and valleys, is 9.88 mₑ. At the edge's own wavevector, the next band lies 0.58 eV lower. Among the states within 0.1 eV of the edge, that vertical distance falls to about 0.45 eV."], "on_the_method": {"known_error": "We have no test on bands as narrow as its holes', whose masses depend strongly on the functional, and whose real carriers often hop as small polarons."}}, "run_times": {"this_property": ["Our DFT code, r²SCAN single point with band energies, 5 runs (24 atoms, 4×4×4 k-mesh): from 13 s (bands at 36 k-points) to 43 s (bands at 320 k-points) on 16 vCPUs (AMD EPYC), summing to 2.7 min.", "BoltzTraP2, band interpolation and Boltzmann transport (24 atoms, 3 bands, 504 irreducible k-points): 8 s on 4 vCPUs (AMD EPYC).", "Together these used 44 vCPU-minutes."]}}